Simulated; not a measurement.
{"formula": "C20H13ClS", "space_group": "P-1", "property": "effective masses", "method": {"name": "r²SCAN+rVV10 without spin–orbit coupling or phonons, as the bare bands' conductivity masses, averaged over each edge's carriers at 300 K", "program": "The DFT code and BoltzTraP2 26.3.1", "known_error": "We have no test on crystals of molecules, whose masses depend strongly on the functional, and whose real carriers often hop as small polarons."}, "notes": ["A carrier's mass is the harmonic mean over directions.", "The distance to the next band is the least at one k-point, among the states within 0.1 eV of the edge.", "Values are capped at 50 mₑ. A heavier mass is only rough, and the interpolation's noise can make it far too light.", "Coordinates of k are in the reciprocal axes of the conventional cell."], "caution": "The crystal's structure or ground state is in some doubt; see the notes after the results.", "structure": {"cell": {"a": 5.432, "b": 11.051, "c": 13.113, "alpha": 106.38, "beta": 93.94, "gamma": 100.42}, "sites": [["C", "2i", 0.014, 0.1378, 0.1126], ["C", "2i", 0.0724, 0.376, 0.5809], ["C", "2i", 0.0522, 0.3691, 0.1759], ["C", "2i", 0.0832, 0.7536, 0.8843], ["C", "2i", 0.0868, 0.3284, 0.4739], ["C", "2i", 0.1026, 0.7742, 0.5929], ["C", "2i", 0.1299, 0.6767, 0.3709], ["C", "2i", 0.1505, 0.6322, 0.2607], ["C", "2i", 0.216, 0.2058, 0.8641], ["C", "2i", 0.25, 0.1519, 0.1681], ["C", "2i", 0.2361, 0.1608, 0.7573], ["C", "2i", 0.2867, 0.3808, 0.2326], ["C", "2i", 0.3042, 0.8258, 0.5505], ["C", "2i", 0.3244, 0.7801, 0.4392], ["C", "2i", 0.3554, 0.6867, 0.2163], ["C", "2i", 0.3864, 0.2728, 0.2285], ["C", "2i", 0.3825, 0.6443, 0.1056], ["C", "2i", 0.4098, 0.3036, 0.9332], ["C", "2i", 0.449, 0.212, 0.7136], ["C", "2i", 0.4699, 0.1684, 0.6046], ["H", "2i", 0.0954, 0.9568, 0.9319], ["H", "2i", 0.0879, 0.8107, 0.6777], ["H", "2i", 0.0507, 0.168, 0.8961], ["H", "2i", 0.0881, 0.0859, 0.7036], ["H", "2i", 0.2168, 0.4552, 0.6313], ["H", "2i", 0.2444, 0.3696, 0.4394], ["H", "2i", 0.2656, 0.7651, 0.9291], ["H", "2i", 0.2362, 0.5689, 0.0519], ["H", "2i", 0.3202, 0.0934, 0.552], ["H", "2i", 0.3939, 0.4749, 0.2794], ["H", "2i", 0.3911, 0.3388, 1.0178], ["H", "2i", 0.4529, 0.9028, 0.6013], ["H", "2i", 0.431, 0.7172, 0.7278], ["S", "2i", 0.0841, 0.4972, 0.8235], ["Cl", "2i", 0.38, 0.0175, 0.1622]], "relaxed_in": "r²SCAN+rVV10", "starting_structure": "a measured one from the Crystallography Open Database"}, "values": {"electron_mass_mₑ": 2.9, "electron_masses_by_direction_mₑ": {"at 22° from a": 1.6, "at 8° from [101]": 3.3, "at 9° from the normal to the ac plane": 8.2}, "electron_density_of_states_mass_mₑ": 2.8, "effective_density_of_conduction_states_at_300_K_per_cm3": 1.2e+20, "conduction_bottom_at": "Γ", "distance_to_the_next_conduction_band_eV": 0.02, "hole_mass_mₑ": 2.4, "hole_masses_by_direction_mₑ": {"at 2° from a": 1.2, "at 6° from c": 2.7, "normal to the ac plane": "over 50"}, "hole_density_of_states_mass_mₑ": 3.0, "effective_density_of_valence_states_at_300_K_per_cm3": 1.3e+20, "valence_top_at": "zone-boundary point k = (0, 0.5, 0)", "distance_to_the_next_valence_band_eV": 0.0}, "ground_state": {"method": "r²SCAN+rVV10", "program": "dft", "energy_above_hull_meV_per_atom": 169, "magnetic_order": "none"}, "notes_on_the_results": {"notes": ["Holes, whose edge lies at the zone-boundary point k = (0, 0.5, 0): 1.17 mₑ at 2° from a, 2.68 at 6° from c and 76 normal to the ac plane, with a harmonic mean of 2.42. Their density-of-states mass, with all bands and valleys, is 3.05 mₑ. At the edge's own wavevector, the next band lies 0.19 eV lower. Among the states within 0.1 eV of the edge, that vertical distance falls to zero.", "The remaining notes are on the crystal's structure and ground state.", "Its volume ends 7% smaller than in the measured structure from which it began. The calculation leaves out thermal and zero-point expansion.", "In our tests on crystals of molecules, so narrow a gap in r²SCAN+rVV10 was typically 25 to 40% narrower than HSE06's, which may itself be too narrow."]}, "run_times": {"this_property": ["r²SCAN+rVV10 single point with band energies, 5 runs (70 atoms, 16 k-points): from 37 s (bands at 43 k-points) to 2.1 min (bands at 320 k-points) on 16 vCPUs (Intel Xeon), summing to 7.4 min.", "BoltzTraP2, band interpolation and Boltzmann transport (70 atoms, 5 bands, 456 irreducible k-points): 4 s on 4 vCPUs (Intel Xeon).", "Together these used 2.0 vCPU-hours."]}}